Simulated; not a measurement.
{"formula": "K2Cd2SeS2", "space_group": "C2/m", "property": "refractive index and optical absorption", "method": {"name": "r²SCAN+rVV10 by independent particles, moved to HSE06's gap, without excitons, local fields, phonons or spin–orbit coupling", "program": "dft", "known_error": "In our tests on 54 crystals with direct gaps over 1.2 eV, it missed the refractive index measured below the gap by 3% on average, while Abbe numbers were about a quarter too high, and absorption near the edge was often only half the measured."}, "notes": ["The onsets share the error of HSE06's gap. In our tests on 150 semiconductors to which it gave 1 to 4 eV, HSE06 missed the measured gap by 0.3 eV on average, and was up to about 1 eV too narrow in ionic ones.", "The remaining notes are on the crystal's structure and ground state.", "The gap in r²SCAN+rVV10 is typically 20 to 30% too narrow, by our tests."], "caution": "Some of these results are doubtful; see the notes after them.", "values": {"refractive_index_at_long_wavelengths": 2.14, "electronic_permittivity": 4.58, "refractive_index_at_589_nm": 2.3, "refractive_index_at_589_nm_by_polarisation": {"at 24° from c": 2.15, "along b": 2.26, "at 56° from a": 2.46}, "birefringence_at_long_wavelengths": 0.227, "birefringence_at_589_nm": 0.311, "abbe_number": null, "onset_of_direct_absorption_at_1_per_μm_eV": 2.19, "onset_above_band_gap_eV": 0.41, "onset_of_direct_absorption_at_10_per_μm_eV": 3.42, "direct_absorption_at_589_nm_per_μm": 0.92, "efficiency_of_an_ideal_solar_cell_0.5_μm_thick_by_direct_absorption_percent": 17.4}, "structure": {"cell": {"a": 13.958, "b": 4.124, "c": 8.219, "beta": 122.86}, "sites": [["K", "4i", 0.4507, 0, 0.245], ["Cd", "4i", 0.201, 0, 0.3113], ["Se", "2a", 0, 0, 0], ["S", "4i", 0.1711, 0, 0.6065]], "relaxed_in": "r²SCAN+rVV10", "starting_structure": "a calculated one from the Alexandria database"}, "ground_state": {"method": "r²SCAN+rVV10", "program": "dft", "energy_above_hull_meV_per_atom": 53, "magnetic_order": "none"}, "notes_on_the_results": {"notes": ["Every transition is moved up by 0.57 eV, which makes the least direct gap 1.82 eV, as in HSE06. The band gap in HSE06 is 1.78 eV, and without phonons nothing is absorbed between the two.", "The transition across r²SCAN+rVV10's least direct gap, at Γ, is weak: its Kane energy 2|p|²/m is 0.62 eV, as a mean over polarisations. The first transition at that point whose mean Kane energy is 1 eV or more lies 0.82 eV higher.", "Direct absorption that is under 1 per μm, but can still matter in a thick piece, begins at the least direct gap of 1.82 eV.", "Some polarisation reaches 1 per μm at 1.85 eV, and at 2.66 eV all of them do, a spread of 0.81 eV. The first polarisation lies along b and the last at 12° from a, 90° apart.", "Up to 9 eV, the mean ε₂, smoothed by 0.1 eV, has a peak of 6.3 at 6.5 eV.", "Light of 589 nm lies above the direct gap, so the index there is the real part of a complex one, which we haven't tested and which can change fast with the wavelength. The mean index rises by 0.1103 from 656 to 486 nm, for an Abbe number of 11.7, which doesn't count, since the crystal absorbs at or near those wavelengths.", "Sunlight (AM1.5G) offers 20.2 mA/cm² above the band gap of 1.78 eV, of which a film 500 nm thick on a mirror, with no reflection at its front, absorbs 12.9. With only the radiative loss of a perfect absorber with that gap, a film's efficiency would be 17.4%."]}, "run_times": {"this_property": ["HSE06 single point with band energies (7 atoms, 108 k-points, bands at 2 k-points): 36 s on 16 vCPUs (Intel Xeon).", "r²SCAN+rVV10 single point with independent-particle optics (7 atoms, 96 k-points, 48-point k-mesh for the optics, 79 bands, k·p interpolation between the k-points): 65 s on 4 vCPUs (Intel Xeon).", "r²SCAN+rVV10 single point with independent-particle optics (7 atoms, 96 k-points, 1 k-point for the optics, 12 empty bands): 31 s on 4 vCPUs (Intel Xeon).", "Together these used 16 vCPU-minutes."]}}